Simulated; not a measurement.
{"material": "amorphous Ga₀.₇Zr₀.₃O₁.₆₅ on GaN", "family": "amorphous insulators on GaN and silicon carbide", "design": {"channel": "GaN", "host": "Ga", "guest": "Zr", "share": 0.3, "nitrogen": 0}, "what": "one cell of amorphous Ga₀.₇Zr₀.₃O₁.₆₅", "formula": "Ga30Zr13O71", "method": "Quenched from the melt with the learned potential PET-MAD, which also gave the vibrations, and relaxed with its cell in r²SCAN (our DFT code). The gap with vibrations is from one snapshot, so its difference from the gap at rest is noisy. A gap is at Γ. It passes over one filled level for every 20 anions, and up to as many empty ones that are spread over fewer than ten atoms. The optical permittivity is from r²SCAN in VASP.", "check_against_measurements": {"summary": "Barriers for holes were compared with 18 photoemission values from three groups, mostly of simple oxides on GaN. A change of insulator within one group's values was 0.63 eV off, against 1.03 eV for predicting no change, but among the metal oxides alone it was hardly better than predicting no change. Barriers for electrons failed the same check (1.6 eV off, no better than no change), and oxynitrides, the interface's own dipole and the other properties are unchecked.", "properties": {"barrier for holes": {"bar": "missed, with an error in a change of 0.63 eV, where 0.5 was allowed and predicting no change gives 1.03", "least_change_taken_as_resolved": "0.65 eV"}}, "failed": {"barrier for electrons": "an error in a change of 1.63 eV, against a bar of 0.50 and 1.60 for predicting no change"}}, "known_limit": "Against 12 measured cases on GaN and SiC, ten of this method's conduction edges were within about 0.8 eV, as often high as low. MgO's was about 3 eV too low, and that of an oxide of Al and Ti 1.5 eV too high. So a change in the barrier for electrons between insulators was no better than predicting none.", "caveats": ["By our own rule, a cell is partly crystallised if its cations' strongest Bragg peak is over half a perfect crystal's. Glassy ones have 0.15 to 0.4 of it, and some lie between.", "The hybrid's gaps of these glasses can miss those of real films by about 2 eV either way. Silica's is 9.9 eV against a measured 8.9 (Afanas'ev and Stesmans, 2000), and MgO's barriers on GaN are 2.3 eV for holes and 0.1 for electrons, against a measured 1.2 and 2.8 (Supardan and colleagues, 2019)."], "quench_ps": 13.8, "partly_crystallised": false, "density_g_cm3": 4.757, "optical_permittivity_zz": 3.465, "gap_ev": {"r2scan": 3.497, "hse06": 4.629, "dielectric_dependent_pbe0": 5.755, "dielectric_dependent_pbe0_with_vibrations": 5.545}, "cations": {"Ga": {"anions_around": 4.4, "median_bond_angstrom": 1.873}, "Zr": {"anions_around": 6.154, "median_bond_angstrom": 2.145}}, "largest_force_left_ev_angstrom": 0.047, "structure_from_learned_potential": {"lattice_angstrom": [[11.564, 0.0, 0.0], [0.0, 11.564, 0.0], [0.0, 0.0, 11.564]], "sites_fractional": [["O", 0.8575, 0.7083, 0.2853], ["O", 0.4227, 0.8604, 0.9063], ["O", 0.4148, 0.3637, 0.6071], ["Ga", 0.575, 0.3606, 0.6299], ["O", 0.8106, 0.0164, 0.2156], ["Zr", 0.7251, 0.218, 0.8281], ["Ga", 0.1556, 0.0221, 0.6813], ["O", 0.0757, 0.6615, 0.4344], ["Zr", 0.1711, 0.6377, 0.8391], ["Zr", 0.9534, 0.3703, 0.8776], ["O", 0.2972, 0.1501, 0.2582], ["O", 0.8883, 0.2765, 0.7345], ["O", 0.933, 0.9353, 1.0], ["O", 0.8163, 0.5052, 0.3783], ["O", 0.4836, 0.7855, 0.4418], ["Zr", 0.9185, 0.6432, 0.7224], ["Ga", 0.3916, 0.3355, 0.4486], ["Zr", 0.657, 0.5241, 0.9122], ["O", 0.0747, 0.1006, 0.3691], ["Ga", 0.5489, 0.8051, 0.8268], ["O", 0.7295, 0.1952, 0.0334], ["Ga", 0.2121, 0.3686, 0.939], ["Ga", 0.7892, 0.9237, 0.791], ["Ga", 0.9675, 0.2041, 0.6194], ["O", 0.6886, 0.8451, 0.8822], ["O", 0.1899, 0.9431, 0.5309], ["O", 0.994, 0.4222, 0.058], ["O", 0.5037, 0.5629, 0.5187], ["Ga", 0.39, 0.637, 0.4359], ["O", 0.1486, 0.5726, 0.2157], ["O", 0.1497, 0.0292, 0.8556], ["O", 0.5337, 0.4404, 0.9876], ["Ga", 0.4587, 0.9321, 0.043], ["O", 0.9399, 0.1897, 0.2006], ["O", 0.7695, 0.3833, 0.8842], ["O", 0.3104, 0.7138, 0.5641], ["Zr", 0.6397, 0.8396, 0.5153], ["O", 0.3776, 0.3921, 0.3037], ["Ga", 0.8372, 0.8669, 0.2799], ["O", 0.1897, 0.2644, 0.0594], ["O", 0.6862, 0.8868, 0.3538], ["Ga", 0.0674, 0.5606, 0.0783], ["O", 0.9795, 0.6837, 0.0406], ["O", 0.1604, 0.4589, 0.6228], ["O", 0.6012, 0.604, 0.2901], ["Zr", 0.8718, 0.0973, 0.0521], ["Ga", 0.4352, 0.1042, 0.3278], ["Ga", 0.1738, 0.6082, 0.5578], ["Ga", 0.6474, 0.5501, 0.4304], ["O", 0.5815, 0.4709, 0.7416], ["O", 0.0146, 0.9501, 0.7052], ["O", 0.326, 0.7064, 0.3027], ["Ga", 0.9165, 0.9197, 0.5799], ["O", 0.4993, 0.8559, 0.1767], ["Ga", 0.6437, 0.9514, 0.1976], ["Ga", 0.1625, 0.7058, 0.304], ["O", 0.1372, 0.8552, 0.2733], ["O", 0.6018, 0.9982, 0.0359], ["O", 0.6701, 0.4053, 0.509], ["O", 0.8934, 0.5254, 0.5929], ["O", 0.7565, 0.9162, 0.6349], ["O", 0.0095, 0.5436, 0.8407], ["O", 0.2514, 0.2653, 0.4873], ["O", 0.4389, 0.23, 0.0644], ["Ga", 0.278, 0.9356, 0.8785], ["Ga", 0.4134, 0.8372, 0.3032], ["O", 0.5551, 0.0896, 0.2261], ["O", 0.316, 0.5849, 0.7682], ["O", 0.7316, 0.6104, 0.0536], ["O", 0.7161, 0.6822, 0.5015], ["O", 0.7904, 0.6309, 0.8397], ["Zr", 0.2335, 0.3234, 0.6699], ["O", 0.9096, 0.8085, 0.8241], ["Ga", 0.1072, 0.9478, 0.3933], ["O", 0.5401, 0.6496, 0.8517], ["Zr", 0.8968, 0.6471, 0.4465], ["O", 0.4851, 0.2008, 0.4437], ["O", 0.5132, 0.785, 0.6691], ["Zr", 0.8833, 0.1208, 0.3711], ["O", 0.1237, 0.1783, 0.6495], ["O", 0.5627, 0.2046, 0.879], ["O", 0.5324, 0.9865, 0.5545], ["Zr", 0.4669, 0.6027, 0.6956], ["O", 0.1243, 0.3386, 0.2758], ["Ga", 0.5806, 0.1547, 0.0664], ["O", 0.3686, 0.967, 0.3838], ["O", 0.7402, 0.8176, 0.1394], ["Ga", 0.035, 0.9126, 0.8713], ["O", 0.3106, 0.9616, 0.7141], ["Ga", 0.6069, 0.1273, 0.5255], ["O", 0.17, 0.8064, 0.8916], ["O", 0.9138, 0.759, 0.582], ["O", 0.0982, 0.6763, 0.6868], ["O", 0.9259, 0.2805, 0.4783], ["O", 0.1146, 0.336, 0.8178], ["Ga", 0.464, 0.3175, 0.9278], ["Ga", 0.2334, 0.4573, 0.2964], ["Ga", 0.8327, 0.4031, 0.4998], ["Ga", 0.713, 0.6635, 0.2031], ["O", 0.9147, 0.0758, 0.5473], ["Ga", 0.0422, 0.2921, 0.137], ["O", 0.3328, 0.3296, 0.842], ["O", 0.2634, 0.5333, 0.4366], ["Zr", 0.833, 0.7495, 0.9838], ["O", 0.7249, 0.1306, 0.4229], ["O", 0.9635, 0.221, 0.9753], ["O", 0.9343, 0.9236, 0.4011], ["Zr", 0.3673, 0.8912, 0.561], ["Ga", 0.3016, 0.1578, 0.0987], ["O", 0.6425, 0.2168, 0.6573], ["O", 0.197, 0.5238, 0.9809], ["Ga", 0.1813, 0.2125, 0.357], ["O", 0.3207, 0.0128, 0.0311], ["O", 0.8062, 0.0683, 0.8496]]}, "structure_after_r2scan": {"lattice_angstrom": [[11.538, 0.067, -0.041], [0.067, 11.726, -0.131], [-0.041, -0.131, 11.389]], "sites_fractional": [["O", 0.8559, 0.7077, 0.2855], ["O", 0.4238, 0.8596, 0.9073], ["O", 0.415, 0.3641, 0.6054], ["Ga", 0.5757, 0.3629, 0.6268], ["O", 0.8104, 0.0154, 0.2154], ["Zr", 0.7254, 0.219, 0.8286], ["Ga", 0.1542, 0.0224, 0.6846], ["O", 0.077, 0.6611, 0.435], ["Zr", 0.1729, 0.6382, 0.8437], ["Zr", 0.9516, 0.3732, 0.8767], ["O", 0.2919, 0.1484, 0.2579], ["O", 0.8864, 0.2753, 0.7341], ["O", 0.9323, 0.9356, 0.0012], ["O", 0.816, 0.5031, 0.3746], ["O", 0.4841, 0.7852, 0.4413], ["Zr", 0.9202, 0.6436, 0.7217], ["Ga", 0.3897, 0.3322, 0.4452], ["Zr", 0.6567, 0.5256, 0.9108], ["O", 0.0744, 0.0984, 0.3698], ["Ga", 0.5528, 0.8074, 0.8288], ["O", 0.7271, 0.1948, 0.0391], ["Ga", 0.2115, 0.3694, 0.9394], ["Ga", 0.7939, 0.925, 0.7932], ["Ga", 0.9688, 0.2022, 0.6192], ["O", 0.6935, 0.8466, 0.8826], ["O", 0.1901, 0.9417, 0.5314], ["O", 0.9913, 0.4246, 0.0587], ["O", 0.5053, 0.5629, 0.5163], ["Ga", 0.3917, 0.6372, 0.4334], ["O", 0.1466, 0.5698, 0.2171], ["O", 0.1482, 0.0266, 0.8601], ["O", 0.5341, 0.4434, 0.9853], ["Ga", 0.4595, 0.9342, 0.045], ["O", 0.9399, 0.1883, 0.202], ["O", 0.7675, 0.3828, 0.8862], ["O", 0.3137, 0.7136, 0.5663], ["Zr", 0.641, 0.8379, 0.517], ["O", 0.3728, 0.3856, 0.299], ["Ga", 0.8387, 0.866, 0.2794], ["O", 0.1878, 0.266, 0.0576], ["O", 0.6884, 0.8874, 0.3553], ["Ga", 0.0646, 0.5603, 0.078], ["O", 0.9818, 0.6854, 0.0404], ["O", 0.1673, 0.4629, 0.6271], ["O", 0.5998, 0.6066, 0.2884], ["Zr", 0.8706, 0.0976, 0.0516], ["Ga", 0.4282, 0.0981, 0.329], ["Ga", 0.1776, 0.6086, 0.5595], ["Ga", 0.649, 0.5492, 0.4282], ["O", 0.5831, 0.4762, 0.7377], ["O", 0.0146, 0.9478, 0.7058], ["O", 0.3263, 0.7053, 0.2998], ["Ga", 0.9176, 0.9185, 0.5769], ["O", 0.5022, 0.8554, 0.1757], ["Ga", 0.645, 0.9527, 0.1992], ["Ga", 0.1629, 0.7045, 0.3037], ["O", 0.1348, 0.8502, 0.27], ["O", 0.602, 0.9989, 0.0352], ["O", 0.6721, 0.406, 0.5069], ["O", 0.8969, 0.5248, 0.5901], ["O", 0.7585, 0.9171, 0.6351], ["O", 0.0099, 0.5425, 0.8402], ["O", 0.2473, 0.2692, 0.4859], ["O", 0.4386, 0.2322, 0.0657], ["Ga", 0.2786, 0.9346, 0.8809], ["Ga", 0.4145, 0.8331, 0.3009], ["O", 0.5502, 0.0865, 0.2281], ["O", 0.3199, 0.5914, 0.7733], ["O", 0.7322, 0.6135, 0.0526], ["O", 0.7159, 0.6813, 0.5011], ["O", 0.7919, 0.6298, 0.8388], ["Zr", 0.2347, 0.324, 0.6692], ["O", 0.9114, 0.8063, 0.8241], ["Ga", 0.1095, 0.9479, 0.3901], ["O", 0.5439, 0.6544, 0.8523], ["Zr", 0.8983, 0.6441, 0.4443], ["O", 0.48, 0.1963, 0.4451], ["O", 0.5172, 0.7871, 0.6687], ["Zr", 0.882, 0.1191, 0.3706], ["O", 0.1258, 0.176, 0.6498], ["O", 0.5627, 0.2054, 0.8782], ["O", 0.5324, 0.9866, 0.5545], ["Zr", 0.468, 0.6079, 0.6946], ["O", 0.1183, 0.3391, 0.2758], ["Ga", 0.5792, 0.1536, 0.0691], ["O", 0.3648, 0.9629, 0.3818], ["O", 0.7407, 0.8182, 0.1389], ["Ga", 0.0366, 0.9095, 0.8738], ["O", 0.3119, 0.9622, 0.717], ["Ga", 0.6049, 0.1254, 0.5258], ["O", 0.1721, 0.8067, 0.8957], ["O", 0.9126, 0.7581, 0.5803], ["O", 0.0993, 0.6764, 0.6896], ["O", 0.9267, 0.2782, 0.477], ["O", 0.1126, 0.3357, 0.8168], ["Ga", 0.4652, 0.3187, 0.9296], ["Ga", 0.2298, 0.4542, 0.2963], ["Ga", 0.8344, 0.4024, 0.4966], ["Ga", 0.7112, 0.6668, 0.2037], ["O", 0.9134, 0.0747, 0.5488], ["Ga", 0.0357, 0.2916, 0.133], ["O", 0.3331, 0.3306, 0.8415], ["O", 0.2662, 0.5344, 0.4353], ["Zr", 0.8332, 0.7493, 0.9838], ["O", 0.7232, 0.131, 0.4228], ["O", 0.9588, 0.2249, 0.9775], ["O", 0.937, 0.9235, 0.3999], ["Zr", 0.3673, 0.8916, 0.5618], ["Ga", 0.301, 0.162, 0.0973], ["O", 0.6414, 0.2201, 0.6571], ["O", 0.1967, 0.5228, 0.9823], ["Ga", 0.174, 0.2133, 0.3553], ["O", 0.3226, 0.0163, 0.0317], ["O", 0.8059, 0.0695, 0.8527]]}, "run_times": ["r²SCAN and HSE06 on the channel's crystal in our DFT code (4 atoms): 11 s on 16 vCPUs (Intel Xeon).", "melt, quench and vibrations of the glass with PET-MAD, 6 runs (114 atoms): 2,698 to 2,878 s each on 4 vCPUs (AMD EPYC).", "r²SCAN relaxation of the glass in our DFT code, 6 runs (114 atoms): 90 to 799 s each on 16 vCPUs (AMD EPYC, Intel Xeon).", "levels of the glass in our DFT code, once with HSE06 and twice with dielectric-dependent PBE0, 6 runs (114 atoms): 331 to 737 s each on 16 vCPUs (AMD EPYC, Intel Xeon).", "melt and quench of the insulator on the channel with PET-MAD, 10 runs (299 atoms): 1,353 to 1,959 s each on 16 vCPUs (AMD EPYC).", "r²SCAN relaxation of the stack in our DFT code, 10 runs (389 atoms): 362 to 1,018 s each on 16 vCPUs (Intel Xeon)."]}